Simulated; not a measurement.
{"formula": "NaSr3Sb2H", "space_group": "Immm", "property": "orbital make-up of the electronic states", "method": {"name": "r²SCAN+rVV10, with Löwdin's projections of the states", "program": "our DFT code", "known_error": "In our tests on 61 crystals, our DFT code and VASP agreed within 0.05 eV on a centre and 1 point on a share nine times in ten, but another choice of orbitals often changes a share by 10 to 60% of itself, and typically moves a centre by 0.1 eV, or by 0.3 for an early metal's d and 0.7 for a metal's p."}, "notes": ["Our DFT code projects the states on free atoms' orbitals, made orthogonal by Löwdin's method, and our own script averages over energy, so counts and shares are approximate.", "A shell's centre is the mean energy of the middle 80% of its filled states, over all its element's atoms, and its marks are the means around their 10% and 90% points. Its count includes its share of the bonds, so a formally empty shell has one too.", "Energies are from the valence-band top, and states are counted down to −12 eV, or −17 for Sb 5s and Sb 5p. A shell may have gaps between its marks, so its centre is a mean and needn't be a level. Weight in a distant band can pull a mark far out, and the centre too.", "The shares of the highest filled and the lowest empty state are means over any states that are degenerate with them. Those within 0.3 eV can differ, since a flatter band nearby can outweigh that state.", "The rest of the states lies in shells that aren't named, such as most elements' outer s, or in no orbital, as between the atoms. Most metals' empty p shells aren't projected on, so their neighbours' counts and shares take in part of that weight.", "The empty d shell of Sr is projected on for the shares, and not for the counts.", "The d shell of Sr is wide enough to take in part of the neighbours' states, so its weight in the filled states can be too high.", "These states are calculated without spin–orbit coupling, which would split Sb 5p.", "The remaining notes are on the crystal's structure and ground state.", "The gap in r²SCAN+rVV10 is typically 20 to 30% too narrow, by our tests."], "values": {"filled_shells": {"Sb 5s": {"electrons_per_atom": 1.8, "centre_eV": -8.07, "lower_mark_eV": -8.3, "upper_mark_eV": -7.7}, "Sb 5p": {"electrons_per_atom": 5.0, "centre_eV": -1.19, "lower_mark_eV": -2.1, "upper_mark_eV": -0.5}, "H 1s": {"electrons_per_atom": 1.6, "centre_eV": -3.76, "lower_mark_eV": -4.3, "upper_mark_eV": -1.9}}, "shares_within_0.3_eV_of_the_valence_band_top_percent": {"Sb 5p": 82, "Sr 4d": 14, "the rest": 3}, "shares_within_0.3_eV_of_the_conduction_band_bottom_percent": {"Sr 4d": 81, "Sb 5p": 8, "the rest": 11}, "shares_of_the_highest_filled_state_percent": {"Sb 5p": 96, "the rest": 4}, "shares_of_the_lowest_empty_state_percent": {"Sr 4d": 81, "Sb 5p": 10, "the rest": 9}}, "structure": {"cell": {"a": 4.739, "b": 4.923, "c": 17.55}, "sites": [["Na", "2a", 0, 0, 0], ["Sr", "2c", 0.5, 0.5, 0], ["Sr", "4j", 0.5, 0, 0.1741], ["Sb", "4j", 0.5, 0, 0.3649], ["H", "2b", 0, 0.5, 0.5]], "relaxed_in": "r²SCAN+rVV10", "starting_structure": "a calculated one from the Alexandria database"}, "ground_state": {"method": "r²SCAN+rVV10", "program": "our DFT code", "energy_above_hull_meV_per_atom": 0, "magnetic_order": "none"}, "run_times": {"this_property": ["Our DFT code, r²SCAN+rVV10 single point with density of states, 2 runs (7 atoms, 6×6×6 k-mesh, 12×12×12 k-mesh for the density of states): 11 to 28 s each on 16 vCPUs.", "Of these, the runs added for the analysis of the shells (methods run: r²SCAN+rVV10) used 2.9 vCPU-minutes.", "Of these, the runs added for the analysis of the band edges (methods run: r²SCAN+rVV10) used 7.5 vCPU-minutes.", "A calculation may also rest on runs that weren't added for it."]}}